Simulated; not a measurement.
{"formula": "LiTlNpBr5", "space_group": "C2/c", "property": "magnetic ground state among collinear orders", "method": {"name": "r²SCAN+rVV10", "program": "dft", "known_error": "On compounds of Ce, Yb and the actinides in our tests, it told rightly whether a magnet has a net moment or is an antiferromagnet in 29 of 41, and gave moments to 30 of 43 that have no magnetic order."}, "notes": ["The moments are spins alone, and a site's is that within a sphere whose radius is about 0.4 of its atom's shortest bond.", "The values with spin–orbit coupling rest on a further run, with no atom moved and the spins started along c. All the others leave it out. A small change in an actinide's spin doesn't show that the coupling matters little.", "A partly filled 5f shell has several states in r²SCAN, and a calculation can end in one that is up to 0.1 eV per atom above the lowest, with another gap and another ranking of the magnetic orders.", "The moments on neptunium are the spins alone, without the orbital moment, which opposes the spin and is usually as large or larger. The real moments on neptunium, and their order, may be quite different, or they may vanish.", "r²SCAN puts the filled 5f levels of neptunium too high and the empty ones too low, so the real gap may be much wider than r²SCAN's, as it was by 1.5 to 2 eV in our tests of three dioxides.", "With spin–orbit coupling a gap in r²SCAN+rVV10 is usually too narrow, so it needn't be nearer the real one than the gap without."], "caution": "Some of these results are doubtful; see the notes after them.", "structure": {"cell": {"a": 9.064, "b": 12.554, "c": 10.195, "beta": 110.71}, "sites": [["Li", "4e", 0, 0.315, 0.25], ["Tl", "4e", 0, 0.6284, 0.25], ["Np", "4a", 0, 0, 0], ["Br", "4e", 0, 0.8935, 0.25], ["Br", "8f", 0.1318, 0.2002, 0.125], ["Br", "8f", 0.1807, 0.4279, 0.4546]], "relaxed_in": "r²SCAN+rVV10", "starting_structure": "a calculated one from the Alexandria database"}, "values": {"magnetic_order": "ferromagnetic", "kind_of_order_is_decided_in_this_method": false, "net_moment_μB_per_formula_unit": 4.0, "magnetisation_T": 0.17, "site_moments_μB": {"Np": 3.76}, "with_spin_orbit": {"sizes_of_spin_moments_μB": {"Np": 3.63}, "net_spin_moment_μB_per_formula_unit": 3.88}, "without_it_on_the_same_k_points": {"sizes_of_spin_moments_μB": {"Np": 3.76}, "net_spin_moment_μB_per_formula_unit": 4.0}, "list_of_orders": [{"order": "spins opposed in half of the Np–Np pairs at 5.10 Å and none at 7.74 Å", "energy_meV_per_magnetic_atom": -42}, {"order": "spins opposed in half of the Np–Np pairs at 5.10 Å and all at 7.74 Å", "energy_meV_per_magnetic_atom": -3.3}, {"order": "spins opposed in none of the Np–Np pairs at 5.10 Å and all at 7.74 Å", "energy_meV_per_magnetic_atom": -1.1}, {"order": "parallel spins", "energy_meV_per_magnetic_atom": 0}, {"order": "spins opposed in all of the Np–Np pairs at 5.10 Å and all at 7.74 Å", "energy_meV_per_magnetic_atom": 1.1}]}, "ground_state": {"method": "r²SCAN+rVV10", "program": "dft", "energy_above_hull_meV_per_atom": 81}, "notes_on_the_results": {"notes": ["By their coarse meshes of k-points, the list's energies can be several meV off.", "The magnetic order is undecided, since the lowest states are too close to rank with confidence. One of them has opposed spins and no net moment, and the values are for another.", "This is the lowest state found from six collinear starts. The list's distances and energies, per Np, are from rougher runs with fewer k-points, on the structure relaxed from parallel spins. With the full k-points, and relaxed only where that promised a gain, the best other state (spins opposed in none of the pairs at 5.10 Å and all at 7.74 Å) lies 0.1 meV per Np higher. The list leaves out further states, from +1.5 up.", "The rougher runs and the final ones disagree by far more than their k-points explain, so they probably reached different fillings of the orbitals. So the differences from parallel spins in the list aren't couplings of the spins, and the order is in doubt."]}}